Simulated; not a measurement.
{"formula": "K4Mo5O15(SeO3)2·2H2O", "space_group": "C2", "property": "effective masses", "method": {"name": "r²SCAN without spin–orbit coupling or phonons, as the bare bands' conductivity masses, averaged over each edge's carriers at 300 K", "program": "The DFT code and BoltzTraP2 26.3.1"}, "notes": ["A carrier's mass is the harmonic mean over directions.", "The distance to the next band is the least at one k-point, among the states within 0.1 eV of the edge.", "A density-of-states mass gives the effective density of states at 300 K, and can lie under the conductivity mass where a band isn't parabolic.", "Values are capped at 50 mₑ. A heavier mass is only rough, and the interpolation's noise can make it far too light.", "Coordinates of k are in the reciprocal axes of the conventional cell.", "The remaining notes are on the crystal's structure and ground state.", "In a wide-gap oxide of Ti, V, Nb, Ta, Mo or W, the gap in r²SCAN is typically 0 to 15% below the measured edge of absorption, by our tests."], "caution": "Some of these results are doubtful; see the notes after them.", "structure": {"cell": {"a": 19.359, "b": 10.112, "c": 11.915, "beta": 108.73}, "sites": [["K", "4c", 0.0097, 0, 0.24], ["K", "4c", 0.1711, 0.1854, 0.7769], ["K", "4c", 0.1795, 0.7874, 0.9202], ["K", "4c", 0.1872, 0.2432, 0.4174], ["Mo", "2a", 0, 0.6666, 0], ["Mo", "2b", 0, 0.3662, 0.5], ["Mo", "4c", 0.1007, 0.1505, 0.0453], ["Mo", "4c", 0.101, 0.8838, 0.5623], ["Mo", "4c", 0.1476, 0.5633, 0.6295], ["Mo", "4c", 0.1492, 0.4665, 0.1103], ["H", "4c", 0.2016, 0.8063, 0.2231], ["H", "4c", 0.1693, 0.7373, 0.3745], ["H", "4c", 0.2036, 0.6109, 0.3424], ["H", "4c", 0.2211, 0.9353, 0.1705], ["Se", "4c", 0.0087, 0.3797, 0.8275], ["Se", "4c", 0.0198, 0.6511, 0.3341], ["O", "2a", 0, 0.0994, 0], ["O", "2b", 0, 0.9274, 0.5], ["O", "4c", 0.0358, 0.7711, 0.919], ["O", "4c", 0.043, 0.2618, 0.4298], ["O", "4c", 0.0565, 0.6966, 0.6308], ["O", "4c", 0.0587, 0.4906, 0.9309], ["O", "4c", 0.0585, 0.2416, 0.8568], ["O", "4c", 0.0595, 0.334, 0.1156], ["O", "4c", 0.061, 0.5409, 0.4445], ["O", "4c", 0.0715, 0.7868, 0.3757], ["O", "4c", 0.0785, 0.424, 0.6357], ["O", "4c", 0.0819, 0.6034, 0.1244], ["O", "4c", 0.1181, 0.9428, 0.7053], ["O", "4c", 0.1296, 0.0927, 0.1888], ["O", "4c", 0.1344, 0.0385, 0.9687], ["O", "4c", 0.1395, 1.0016, 0.4986], ["O", "4c", 0.1678, 0.2953, 0.0565], ["O", "4c", 0.1685, 0.7406, 0.5863], ["O", "4c", 0.1915, 0.5715, 0.779], ["O", "4c", 0.1921, 0.4509, 0.2608], ["O", "4c", 0.2056, 0.4773, 0.5745], ["O", "4c", 0.2122, 0.842, 0.1544], ["O", "4c", 0.209, 0.5573, 0.0617], ["O", "4c", 0.213, 0.7045, 0.3598]], "relaxed_in": "r²SCAN", "starting_structure": "a measured one from the Crystallography Open Database"}, "values": {"electron_mass_mₑ": 38, "electron_masses_by_direction_mₑ": {"at 19° from the normal to the bc plane": 28, "at 19° from c": 44, "along b": "over 50"}, "electron_density_of_states_mass_mₑ": 11, "effective_density_of_conduction_states_at_300_K_per_cm3": 9.2e+20, "conduction_bottom_at": "zone-boundary point k = (1, 0, 0)", "distance_to_the_next_conduction_band_eV": 0.0, "hole_mass_mₑ": 42, "hole_masses_by_direction_mₑ": {"along c": 15, "along b": "over 50", "normal to the bc plane": "over 50"}, "hole_density_of_states_mass_mₑ": 13, "effective_density_of_valence_states_at_300_K_per_cm3": 1.2e+21, "valence_top_at": "Γ", "distance_to_the_next_valence_band_eV": 0.01}, "ground_state": {"method": "r²SCAN", "program": "dft", "energy_above_hull_meV_per_atom": 2, "magnetic_order": "none"}, "notes_on_the_results": {"notes": ["Electrons, whose edge lies at the zone-boundary point k = (1, 0, 0): 27.5 mₑ at 19° from the normal to the bc plane, 43.8 at 19° from c and 52 along b, with a harmonic mean of 38.2. Their density-of-states mass, with all bands and valleys, is 11.1 mₑ. At the edge's own wavevector, the next band lies 0.07 eV higher. Among the states within 0.1 eV of the edge, that vertical distance falls to zero.", "The valence band comes within 0.02 eV of its top at the zone-boundary point k = (1, 0, 0) too.", "Holes, whose edge lies at Γ: 15.0 mₑ along c, 280 along b and 1800 normal to the bc plane, with a harmonic mean of 42.3. Their band comes within 0.02 eV of that edge at the zone-boundary point k = (1, 0, 0), where the gap counts as direct. Their density-of-states mass, with all bands and valleys, is 13.1 mₑ. At the edge's own wavevector, the next band lies 0.06 eV lower. Among the states within 0.1 eV of the edge, that vertical distance falls to about 0.01 eV."], "on_the_method": {"known_error": "We have no test on bands as narrow as its electrons' and holes', whose masses depend strongly on the functional, and whose real carriers often hop as small polarons."}}, "run_times": {"this_property": ["r²SCAN single point with band energies, 4 runs (76 atoms, 12 k-points): from 74 s (bands at 17 k-points) to 12 min (bands at 320 k-points) on 16 vCPUs (Intel Xeon), summing to 27 min.", "BoltzTraP2, band interpolation and Boltzmann transport (76 atoms, 14 bands, 62 irreducible k-points): 2 s on 4 vCPUs (AMD EPYC).", "Together these used 7.1 vCPU-hours."]}}